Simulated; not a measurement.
{"formula": "CsNaU2O7", "space_group": "P4/mmm", "property": "relaxed structure and formation energy", "method": {"name": "r²SCAN", "program": "dft", "known_error": "On compounds of Pa to Cm in our tests, with or without rVV10, it missed over 50 measured formation enthalpies by 0.07 to 0.08 eV per atom and 147 volumes by 2.2% on average. Its competing phases and elements may have used any of our builds. Put on one zero, their energies agreed within 0.13 meV per atom in nine of ten, but about one magnetic run in fifty ended in another state."}, "notes": ["A learned potential took the relaxation's first steps, and DFT finished it. No distortion of lower symmetry was looked for, except any that an order of spins or orbitals brings, so the crystal may be unstable against one.", "The values with spin–orbit coupling rest on a further run, with no atom moved. All the others leave it out. With Pa to Cm we haven't tested the coupling's effect on the formation energy against measurement, and it can differ much between functionals and between programs.", "The hull is built from a list of measured and predicted phases of these elements, in the same method. Most of those were relaxed by a learned potential and then loosely by DFT, which in a few left the potential's cell as it was.", "In our tests the cohesive energies of Th to Cm missed by up to 1 eV per atom.", "A label such as O1 counts that element's sites, in the structure's order.", "The formation energy is relative to bcc Cs, bcc Na, α-U and O₂ molecules.", "Our list of phases has no other structure of this formula, so none was compared.", "Uranium has no stable isotope, so this crystal is radioactive.", "Where empty 5f levels set the gap, that in r²SCAN can be far narrower than a hybrid functional's, and we haven't tested it against measurement.", "With spin–orbit coupling a gap in r²SCAN is usually too narrow, so it needn't be nearer the real one than the gap without."], "structure": {"cell": {"a": 4.237, "c": 10.924}, "sites": [["Cs", "1a", 0, 0, 0], ["Na", "1b", 0, 0, 0.5], ["U", "2h", 0.5, 0.5, 0.3085], ["O", "1d", 0.5, 0.5, 0.5], ["O", "2h", 0.5, 0.5, 0.1363], ["O", "4i", 0, 0.5, 0.325]], "relaxed_in": "r²SCAN", "before_relaxation": {"source": "a calculated one from the Alexandria database", "space_group": "P4/mmm", "cell": {"a": 4.259, "c": 11.134}, "sites": [["Cs", "1a", 0, 0, 0], ["Na", "1b", 0, 0, 0.5], ["U", "2h", 0.5, 0.5, 0.3106], ["O", "1d", 0.5, 0.5, 0.5], ["O", "2h", 0.5, 0.5, 0.1394], ["O", "4i", 0, 0.5, 0.3261]]}}, "values": {"formation_energy_eV_per_atom": -2.975, "energy_above_hull_meV_per_atom": 56, "cohesive_energy_eV_per_atom": 5.94, "band_gap_eV": 1.91, "gap_is_direct": false, "least_direct_gap_eV": 2.03, "density_g_per_cm3": 6.3, "volume_Å3_per_atom": 17.83, "magnetic_order": "none", "formation_energy_with_spin_orbit_eV_per_atom": -3.017, "band_gap_with_spin_orbit_eV": 1.36, "least_direct_gap_with_spin_orbit_eV": 1.61, "dimensions_of_bonding": 3, "is_polar": false, "nearest_neighbours_Å": {"U–O": 1.88, "Na–O": 2.85, "Cs–O": 3.35}, "neighbours": {"Cs": "8 O at 3.35 Å [distorted CsO₈ cube]", "Na": "12 O (8 at 2.85 and 4 at 3.00 Å) [NaO₁₂ cuboctahedron]", "U": "6 O (1 at 1.88, 1 at 2.09 and 4 at 2.13 Å) [UO₆ octahedron, uneven bonds, angles 85 to 95°]", "O1": "2 U at 2.09 Å (180° apart) and 4 Na at 3.00 Å", "O2": "1 U at 1.88 Å and 4 Cs at 3.35 Å", "O3": "2 U at 2.13 Å (170° apart) and 2 Na at 2.85 Å"}, "shortest_distances_of_other_pairs_Å": {"Na–U": 3.65}, "lowest_mixture_of_other_formulas": [{"formula": "Na2U2O7", "space_group": "C2/m", "share_of_atoms": 0.5, "formation_energy_eV_per_atom": -3.025, "structure_is_from": "the Materials Project"}, {"formula": "Cs2U2O7", "space_group": "Imma", "share_of_atoms": 0.5, "formation_energy_eV_per_atom": -3.038, "structure_is_by_analogy": true}], "energy_above_that_mixture_meV_per_atom": 56}, "notes_on_the_results": {"notes": ["Through its 12 O, Na shares faces with 4 Na and 8 U, and corners with 4 Na. Through its 6 O, U shares faces with 4 Na, and corners with 5 U (U–O–U 170 to 180°). That count leaves out Cs.", "No moments survive from a start with parallel spins.", "The band gap is indirect, from Γ to M. The least direct gap lies at Γ."]}, "run_times": {"relaxation_and_ground_state": ["The learned potential PET-OMat, first guess at the structure, which DFT may not use (11 atoms): 7 s on 4 vCPUs (Intel Xeon).", "r²SCAN single point, 3 runs (11 atoms): from 9 s (32 k-points) to 15 s (50 k-points, spin-polarised) on 4 vCPUs (Intel Xeon), summing to 37 s.", "r²SCAN relaxation (11 atoms, 50 k-points, 6 steps): 42 s on 4 vCPUs (Intel Xeon).", "r²SCAN single point with band energies, 2 runs (11 atoms, 64 k-points): 10 s (bands at 6 k-points) and 17 s (bands at 41 k-points) on 4 vCPUs (Intel Xeon).", "r²SCAN+SOC single point with band energies (11 atoms, 32 k-points, bands at 10 k-points): 20 s on 4 vCPUs (Intel Xeon).", "r²SCAN+SOC single point with band energies (11 atoms, 32 k-points, with a search for the band edges over many further k-points): 10 s on 16 vCPUs (Intel Xeon).", "Together these used 12 vCPU-minutes."]}}